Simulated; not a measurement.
{"formula": "RbCr5S8", "space_group": "C2/m", "property": "electronic permittivity and Born charges", "method": {"name": "HSE06 perturbation theory, with the ions held, on the structure from r²SCAN, in its magnetic order", "program": "dft", "known_error": "In our tests of HSE06 on 15 magnetic insulators, beside four in which it gave no value or didn't finish, the electronic permittivity was typically 6% from the measured one, and no crystal's mean error was much over 10%, except in two compounds of Eu, whose values were 20 and 51% too high."}, "notes": ["The indices and the reflectance, at normal incidence, hold well below the gap and above the vibrations, and the polarisability is by Clausius and Mossotti's relation. A single permittivity is a mean over directions, and the single index and the reflectance follow from the mean electronic permittivity. The principal indices are listed lowest first, and the birefringence is their spread.", "Tensors have x along a and y in the plane of a and b, and a Born tensor is that of the atom at its site's listed position, with a row for each direction of the field. An element's sites are numbered in the structure's order.", "The structure's stability wasn't tested in HSE06.", "The remaining notes are on the crystal's structure and ground state.", "r²SCAN can choose the wrong magnetic order, or give one to a crystal that really has none."], "caution": "Some of these results are doubtful; see the notes after them.", "values": {"electronic_permittivity": 7.63, "refractive_index": 2.76, "principal_refractive_indices": [2.598, 2.748, 2.929], "birefringence": 0.331, "reflectance_below_the_gap": 0.219, "electronic_polarisability_Å3_per_formula_unit": 43.6, "electronic_permittivity_tensor": [[7.24, 0, 0.39], [0, 8.58, 0], [0.39, 0, 7.06]], "born_charges_e": [{"site": "Rb", "mean": 1.55, "tensor": [[1.7, 0, -0.07], [0, 1.08, 0], [0.01, 0, 1.86]]}, {"site": "Cr1", "mean": 2.51, "tensor": [[3.54, 0, 0.28], [0, 2.79, 0], [0.31, 0, 1.19]]}, {"site": "Cr2", "mean": 2.36, "tensor": [[2.56, 0, -0.14], [0, 3.06, 0], [-0.13, 0, 1.47]]}, {"site": "Cr3", "mean": 2.54, "tensor": [[1.34, 0, 0.48], [0, 2.93, 0], [0.63, 0, 3.37]]}, {"site": "S1", "mean": -1.83, "tensor": [[-2.39, 0, -0.74], [0, -1.36, 0], [-0.87, 0, -1.75]]}, {"site": "S2", "mean": -2.13, "tensor": [[-1.44, 0, 0.38], [0, -2.95, 0], [0.61, 0, -2.0]]}, {"site": "S3", "mean": -1.45, "tensor": [[-1.03, 0, -0.2], [0, -1.76, 0], [-0.33, 0, -1.56]]}, {"site": "S4", "mean": -1.52, "tensor": [[-1.65, 0, 0.11], [0, -1.86, 0], [-0.07, 0, -1.06]]}]}, "structure": {"cell": {"a": 18.008, "b": 3.501, "c": 8.736, "beta": 105.38}, "sites": [["Rb", "2a", 0, 0, 0], ["Cr", "2d", 0, 0.5, 0.5], ["Cr", "4i", 0.1607, 0, 0.481], ["Cr", "4i", 0.2051, 0, 0.8331], ["S", "4i", 0.0761, 0, 0.6496], ["S", "4i", 0.2605, 0, 0.3414], ["S", "4i", 0.3281, 0, 0.015], ["S", "4i", 0.4126, 0, 0.6665]], "relaxed_in": "r²SCAN", "starting_structure": "a measured one from the Crystallography Open Database"}, "ground_state": {"method": "r²SCAN", "program": "dft", "energy_above_hull_meV_per_atom": 0, "magnetic_order": "antiferromagnetic"}, "notes_on_the_results": {"notes": ["Where the gap without exact exchange is narrow or closed, as it is here, HSE06's electronic permittivity can be far off.", "The remaining notes are on the crystal's structure and ground state.", "Without a U, the gap in r²SCAN of a compound with moments on an open d shell can be several times too narrow."]}, "run_times": {"this_property": ["HSE06 single point (28 atoms, 24 k-points, spin-polarised): 74 s on 16 vCPUs (AMD EPYC).", "HSE06 DFPT permittivity and Born charges with their ground state (28 atoms, 24 k-points, further k-points of its own for the field's response, spin-polarised): 33 min on 32 vCPUs (AMD EPYC).", "Together these used 18 vCPU-hours."]}}